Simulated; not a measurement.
{"formula": "Pt5AlSi", "space_group": "P4/mmm", "property": "relaxed structure and formation energy", "method": {"name": "r²SCAN", "program": "our DFT code", "known_error": "On alloys and other crystals with few anions or none in our tests, it missed measured formation enthalpies by 0.05 eV per atom and volumes by 1.5% on average. Its competing phases and elements may have used any of our builds. Put on one zero, their energies agreed within 0.13 meV per atom in nine of ten, but about one magnetic run in fifty ended in another state."}, "notes": ["A learned potential took the relaxation's first steps, and DFT finished it. No distortion of lower symmetry was looked for, except any that an order of spins or orbitals brings, so the crystal may be unstable against one.", "The values with spin–orbit coupling rest on a further run, with no atom moved. All the others leave it out. In our tests on six compounds, our DFT code and VASP differed by 0.01 eV per atom on average in the coupling's effect on the formation energy.", "The hull is built from a list of measured and predicted phases of these elements, in the same method. Most of those were relaxed by a learned potential and then loosely by DFT, which in a few left the potential's cell as it was.", "In our tests the cohesive energies of 22 transition metals missed by 0.4 eV per atom on average, and a compound carries its elements' errors in proportion.", "The states at the Fermi level are averaged over about 0.1 eV.", "A label such as Pt1 counts that element's sites, in the structure's order.", "The formation energy is relative to fcc Pt, fcc Al and diamond Si.", "Our list of phases has no other structure of this formula, so none was compared."], "values": {"formation_energy_eV_per_atom": -0.745, "energy_above_hull_meV_per_atom": 11, "cohesive_energy_eV_per_atom": 5.98, "band_gap_eV": 0.0, "states_at_fermi_level_per_eV_per_atom": 0.43, "unenhanced_sommerfeld_coefficient_mJ_per_K2_per_mol_of_atoms": 1.01, "density_g_per_cm3": 16.23, "volume_Å3_per_atom": 15.07, "magnetic_order": "none", "formation_energy_with_spin_orbit_eV_per_atom": -0.709, "band_gap_with_spin_orbit_eV": 0.0, "states_at_fermi_level_with_spin_orbit_per_eV_per_atom": 0.44, "dimensions_of_bonding": 3, "is_polar": false, "nearest_neighbours_Å": {"Pt–Si": 2.45, "Pt–Al": 2.76}, "neighbours": {"Pt1": "4 Al at 2.76 Å and 8 Pt at 2.78 Å [cuboctahedron]", "Pt2": "2 Si at 2.45 Å (106° apart), 7 Pt (4 at 2.76, 2 at 2.78 and 1 at 2.96 Å) and 2 Al at 2.78 Å", "Al": "12 Pt (4 at 2.76 and 8 at 2.78 Å) [cuboctahedron]", "Si": "8 Pt at 2.45 Å [cube]"}, "shortest_distances_of_other_pairs_Å": {"Al–Al": 3.91, "Si–Si": 3.91}, "lowest_mixture_of_other_formulas": [{"formula": "Pt3Al", "space_group": "P4/mbm", "share_of_atoms": 0.381, "formation_energy_eV_per_atom": -0.736, "structure_is_from": "the Materials Project"}, {"formula": "Pt5Si2", "space_group": "I4/m", "share_of_atoms": 0.333, "formation_energy_eV_per_atom": -0.69, "structure_is_from": "our own calculations"}, {"formula": "Pt4AlSi", "space_group": "P4/mmm", "share_of_atoms": 0.286, "formation_energy_eV_per_atom": -0.861, "structure_is_by_analogy": true}], "energy_above_that_mixture_meV_per_atom": 11}, "structure": {"cell": {"a": 3.905, "c": 6.915}, "sites": [["Pt", "1a", 0, 0, 0], ["Pt", "4i", 0, 0.5, 0.2862], ["Al", "1c", 0.5, 0.5, 0], ["Si", "1b", 0, 0, 0.5]], "relaxed_in": "r²SCAN", "before_relaxation": {"source": "a calculated one from the Alexandria database", "space_group": "P4/mmm", "cell": {"a": 3.937, "c": 6.965}, "sites": [["Pt", "1a", 0, 0, 0], ["Pt", "4i", 0, 0.5, 0.2863], ["Al", "1c", 0.5, 0.5, 0], ["Si", "1b", 0, 0, 0.5]]}}, "notes_on_the_results": {"notes": ["The relaxed crystal is itself among the listed phases, one built by analogy with a form of Pt₅InSi.", "No lower state came from starting with parallel spins."]}, "run_times": {"relaxation_and_ground_state": ["The learned potential PET-MAD, first guess at the structure, which DFT may not use (7 atoms): 11 s on 4 vCPUs (Intel Xeon).", "Our DFT code, r²SCAN single point, 5 runs (7 atoms): from 6 s (294 k-points, light settings) to 9 s (294 k-points, spin-polarised, light settings) on 4 vCPUs (AMD EPYC), summing to 38 s.", "Our DFT code, r²SCAN relaxation (7 atoms, 384 k-points, 5 steps): 16 s on 4 vCPUs (AMD EPYC).", "Our DFT code, r²SCAN relaxation (7 atoms, 810 k-points, 4 steps): 8 s on 16 vCPUs (AMD EPYC).", "Our DFT code, r²SCAN single point with band energies (7 atoms, 392 k-points, bands at 205 k-points): 12 s on 4 vCPUs (AMD EPYC).", "Our DFT code, r²SCAN single point with density of states (7 atoms, 216 k-points, 1,728-point k-mesh for the density of states): 13 s on 4 vCPUs (AMD EPYC).", "Our DFT code, r²SCAN+SOC single point with density of states (7 atoms, 216 k-points, 1,728-point k-mesh for the density of states): 15 s on 16 vCPUs (AMD EPYC).", "Together these used 12 vCPU-minutes."]}}